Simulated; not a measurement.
{"formula": "Sr8PtAu2", "space_group": "C2/m", "property": "plasma frequency and Fermi velocity", "method": {"name": "r²SCAN", "program": "The DFT code and BoltzTraP2 26.3.1", "known_error": "In our tests on 28 metals, its plasma frequencies missed the measured ones by 13% in the median and were mostly too high, most of all in the magnets Fe and FeSn, at 1.7 and 2.6 times the measured."}, "notes": ["BoltzTraP2 interpolated the bands from 7378 irreducible k-points. The sums over the Fermi surface are at 300 K, without spin–orbit coupling. The plasma frequency is Drude's, unscreened. All electrons are taken to have one mean free path λ, which isn't calculated. Correlations that make electrons heavier are left out."], "values": {"plasma_frequency_eV": 2.04, "rms_fermi_velocity_1e5_m_per_s": 3.17, "resistivity_times_mean_free_path_1e-16_ohm_m2": 40.3, "lowest_plasma_frequency_eV": 1.79, "highest_plasma_frequency_eV": 2.36, "resistivity_times_mean_free_path_along_best_axis_1e-16_ohm_m2": 31.2, "resistivity_times_mean_free_path_along_worst_axis_1e-16_ohm_m2": 49.6}, "structure": {"cell": {"a": 13.453, "b": 9.691, "c": 7.443, "beta": 107.92}, "sites": [["Sr", "4i", 0.1353, 0, 0.7529], ["Sr", "4i", 0.421, 0, 0.2324], ["Sr", "8j", 0.1439, 0.2042, 0.2524], ["Pt", "2a", 0, 0, 0], ["Au", "4i", 0.3152, 0, 0.5565]], "relaxed_in": "r²SCAN", "starting_structure": "a calculated one from the Alexandria database"}, "ground_state": {"method": "r²SCAN", "program": "dft", "energy_above_hull_meV_per_atom": 20, "magnetic_order": "none"}, "notes_on_the_results": {"notes": ["The plasma frequency is 2.36 eV at 7° from c, 1.94 at 7° from the normal to the bc plane and 1.79 along b, with a root mean square of 2.04. On their own k-mesh, these sums have 0.67 states per eV and atom at the Fermi level.", "The resistivity times λ is 31.2 × 10⁻¹⁶ Ω m² at 7° from c, 44.9 at 7° from the normal to the bc plane and 49.6 along b, with a harmonic mean of 40.3."]}, "run_times": {"this_property": ["r²SCAN single point with band energies, 17 runs (11 atoms, 105 k-points): from 15 s (bands at 54 k-points) to 86 s (bands at 1,230 k-points) on 16 vCPUs (AMD EPYC), summing to 16 min.", "BoltzTraP2, band interpolation and Boltzmann transport, 5 runs (11 atoms, 6 bands): from 3 s (54 irreducible k-points) to 31 s (2,570 irreducible k-points) on 4 vCPUs (AMD EPYC), summing to 46 s.", "BoltzTraP2, band interpolation and Boltzmann transport (11 atoms, 6 bands, 7,378 irreducible k-points): 2.7 min on 32 vCPUs (AMD EPYC).", "Together these used 5.6 vCPU-hours."]}}